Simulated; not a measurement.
{"formula": "ZnSn4Sb5", "space_group": "R3m", "property": "Mössbauer parameters", "of": {"nucleus": "121Sb"}, "method": {"name": "r²SCAN+rVV10", "program": "dft", "known_error": "In our tests its isomer shifts missed 16 measured ones by 0.5 mm/s on average, and its quadrupole couplings missed 83 measured ones of various elements, three of them Sb's, by 10% in the median."}, "notes": ["The parameters are for atoms at rest. Velocities are for the γ ray of 37.13 keV. The coupling is eQVzz, for the ground level's tabulated quadrupole moment Q of −543 mb (Stone, IAEA, INDC(NDS)-0833, 2021). A site's number counts its element's sites in the structure's order.", "The isomer shift is against InSb, from the density at the nucleus by a straight line that is fitted to the measured shifts of 16 sites. In our tests that line put InSb itself at +0.47 mm/s, and not at zero. How well it ranks similar crystals hasn't been tested.", "Spin–orbit coupling is left out, which can move the gradients at and beside Sn and Sb. In our tests it moved some heavy elements' by next to nothing, and Bi's in Bi₂Se₃ by over half."], "values": {"sites": {"Sb1": {"isomer_shift_mm_per_s": -1.91, "quadrupole_coupling_mm_per_s": -5.19, "Vzz_1e21_V_per_m2": 11.8, "asymmetry": 0, "Vzz_axis": "along c"}, "Sb2": {"isomer_shift_mm_per_s": 0.22, "quadrupole_coupling_mm_per_s": -16.15, "Vzz_1e21_V_per_m2": 36.8, "asymmetry": 0, "Vzz_axis": "along c (towards a neighbouring Sn)"}, "Sb3": {"isomer_shift_mm_per_s": -0.6, "quadrupole_coupling_mm_per_s": -8.59, "Vzz_1e21_V_per_m2": 19.6, "asymmetry": 0, "Vzz_axis": "along c (towards a neighbouring Sn)"}, "Sb4": {"isomer_shift_mm_per_s": -1.68, "quadrupole_coupling_mm_per_s": 1.79, "Vzz_1e21_V_per_m2": -4.09, "asymmetry": 0, "Vzz_axis": "along c"}, "Sb5": {"isomer_shift_mm_per_s": -0.96, "quadrupole_coupling_mm_per_s": 3.85, "Vzz_1e21_V_per_m2": -8.79, "asymmetry": 0, "Vzz_axis": "along c (towards a neighbouring Zn)"}}, "mean_isomer_shift_mm_per_s": -0.99}, "structure": {"cell": {"a": 4.397, "c": 62.54}, "sites": [["Zn", "3a", 0, 0, 0], ["Sn", "3a", 0, 0, 0.2004], ["Sn", "3a", 0, 0, 0.3853], ["Sn", "3a", 0, 0, 0.6019], ["Sn", "3a", 0, 0, 0.7919], ["Sb", "3a", 0, 0, 0.1467], ["Sb", "3a", 0, 0, 0.3406], ["Sb", "3a", 0, 0, 0.5562], ["Sb", "3a", 0, 0, 0.7397], ["Sb", "3a", 0, 0, 0.9561]], "relaxed_in": "r²SCAN+rVV10", "starting_structure": "a calculated one from the Alexandria database"}, "ground_state": {"method": "r²SCAN+rVV10", "program": "dft", "energy_above_hull_meV_per_atom": 129, "magnetic_order": "none"}, "notes_on_the_results": {"notes": ["By Löwdin's projections, Sb1's valence shell holds 1.70 s and 3.30 p electrons, of which the p orbital along the axis of Vzz holds 1.08 electrons, and the two across it 1.11 each on average; Sb2's valence shell holds 1.76 s and 4.05 p electrons, of which the p orbital along the axis of Vzz holds 1.03 electrons, and the two across it 1.51 each on average; Sb3's valence shell holds 1.60 s and 3.39 p electrons, of which the p orbital along the axis of Vzz holds 1.01 electrons, and the two across it 1.19 each on average. These counts move charge from anions to cations, so they compare only between sites with like neighbours, and to about 0.03 electron. In our tests such counts followed large changes of a gradient, but not always those of about 10%. In a few test crystals an s electron was worth about −19 mm/s of shift, and a p electron +1."]}, "run_times": {"this_property": ["r²SCAN+rVV10 single point with electric field gradients, 2 runs (10 atoms): 18 s (625 k-points) and 56 s (1,323 k-points) on 16 vCPUs.", "r²SCAN+rVV10 single point (10 atoms, 242 k-points): 2.8 min on 4 vCPUs (Intel Xeon).", "Together these used 31 vCPU-minutes."]}}